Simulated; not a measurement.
{"formula": "GdAl", "space_group": "Cmcm", "property": "orbital make-up of the electronic states", "method": {"name": "r²SCAN, with Löwdin's projections of the states", "program": "our DFT code", "known_error": "In our tests on 61 crystals, our DFT code and VASP agreed within 0.05 eV on a centre and 1 point on a share nine times in ten, but another choice of orbitals often changes a share by 10 to 60% of itself, and typically moves a centre by 0.1 eV, or by 0.3 for an early metal's d and 0.7 for a metal's p."}, "notes": ["Our DFT code projects the states on free atoms' orbitals, made orthogonal by Löwdin's method, and our own script averages over energy, so counts and shares are approximate.", "A shell's centre is the mean energy of the middle 80% of its filled states, over all its element's atoms, and its marks are the means around their 10% and 90% points. Its count includes its share of the bonds, so a formally empty shell has one too.", "r²SCAN puts Gd's filled 4f states about 3 eV too high, and its empty ones too low.", "Energies are from the Fermi level, and states are counted down to −12 eV, or −17 for Gd 5d and Al 3p. A shell may have gaps between its marks, so its centre is a mean and needn't be a level. Weight in a distant band can pull a mark far out, and the centre too.", "Densities of states are of both spins, and are converged to about 5%, except beside narrow peaks and in dips. Those at the Fermi level are averaged over about 0.1 eV, so beside a steep edge they take in its tail.", "The rest of the states lies in shells that aren't named, such as most elements' outer s, or in no orbital, as between the atoms. Most metals' empty p shells aren't projected on, so their neighbours' counts and shares take in part of that weight.", "The d shell of Gd is wide enough to take in part of the neighbours' states, so its weight in the filled states and at the Fermi level can be too high.", "These states are calculated without spin–orbit coupling, which would split Gd 4f.", "The remaining notes are on the crystal's structure and ground state.", "r²SCAN can choose the wrong magnetic order in a metal."], "structure": {"cell": {"a": 9.095, "b": 7.504, "c": 5.607}, "sites": [["Gd", "8g", 0.1833, 0.3473, 0.25], ["Al", "4a", 0, 0, 0], ["Al", "4c", 0, 0.6945, 0.25]], "relaxed_in": "r²SCAN", "starting_structure": "a calculated one from the Materials Project"}, "values": {"filled_shells": {"Gd 5d": {"electrons_per_atom": 2.2, "centre_eV": -1.69, "lower_mark_eV": -4.7, "upper_mark_eV": -0.4}, "Gd 4f": {"electrons_per_atom": 7.0, "centre_eV": -5.43, "lower_mark_eV": -5.5, "upper_mark_eV": -5.4}, "Al 3p": {"electrons_per_atom": 2.2, "centre_eV": -2.35, "lower_mark_eV": -5.7, "upper_mark_eV": -0.6}}, "states_at_the_fermi_level_per_eV_per_atom": 0.38, "mean_states_per_eV_per_atom_in_ranges_from_the_fermi_level": {"−1.5 to 0 eV": 0.68, "−0.3 to 0 eV": 0.44, "0 to 0.3 eV": 0.56, "0 to 1.5 eV": 0.93}, "shares_at_the_fermi_level_percent": {"Gd 5d": 58, "Al 3p": 28, "Gd 4f": 3, "the rest": 11}, "states_at_the_fermi_level_per_eV_per_atom_of_its_element": {"Gd 5d": 0.44, "Gd 4f": 0.024, "Al 3p": 0.21}}, "ground_state": {"method": "r²SCAN", "program": "our DFT code", "energy_above_hull_meV_per_atom": 30, "magnetic_order": "antiferromagnetic"}, "notes_on_the_results": {"notes": ["Within 1.5 eV of the Fermi level the density of states, per eV and atom and averaged over about 0.1 eV, is highest (3.67) at the upper end of that range. Within 1.5 eV of the Fermi level it is lowest (0.36) at −0.05 eV.", "The remaining notes are on the crystal's structure and ground state.", "Another structure of this formula, in space group Cmcm too but with its atoms arranged differently, lies 8 meV per atom below the crystal."]}, "run_times": {"this_property": ["Our DFT code, r²SCAN single point with density of states (16 atoms, 140 k-points, 864-point k-mesh for the density of states, spin-polarised): 71 s on 16 vCPUs (AMD EPYC)."]}}